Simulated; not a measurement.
{"formula": "CoRu2Ga3", "space_group": "P4/mmm", "property": "magnetic ground state among collinear orders", "method": {"name": "r²SCAN", "program": "dft", "known_error": "On metals of V to Ni other than oxides and halides in our tests, it told rightly whether a magnet has a net moment or is an antiferromagnet in 82 of 96, made strong magnets' net moments 14% too large on average, and gave moments to 13 of 22 that have no magnetic order. Its competing phases and elements may have used any of our builds. Put on one zero, their energies agreed within 0.13 meV per atom in nine of ten, but about one magnetic run in fifty ended in another state."}, "notes": ["The moments are spins alone, and a site's is that within a sphere whose radius is about 0.4 of its atom's shortest bond.", "r²SCAN puts the magnetic metals Cr, Fe and Co too low in energy beside many of their compounds, so one that has been made can seem unstable, most of all where that element is among its competing phases.", "Plain r²SCAN's moments in the antiferromagnetic metals that we tested were about right where the measured ones are large, but 1 to 2 μB too high where those are about 2 μB or less. Plain r²SCAN also gives moments, small or large, to many metals that have no magnetic order."], "caution": "Some of these results are doubtful; see the notes after them.", "structure": {"cell": {"a": 2.967, "c": 8.819}, "sites": [["Co", "1a", 0, 0, 0], ["Ru", "2g", 0, 0, 0.326], ["Ga", "1d", 0.5, 0.5, 0.5], ["Ga", "2h", 0.5, 0.5, 0.1581]], "relaxed_in": "r²SCAN", "starting_structure": "a calculated one from the Alexandria database"}, "values": {"magnetic_order": "antiferromagnetic", "kind_of_order_is_decided_in_this_method": true, "net_moment_μB_per_formula_unit": 0.0, "site_moments_μB": {"Co": [0.89, -0.89], "Ru": [0.03, -0.03]}, "list_of_orders": [{"order": "the ground state's order (spins opposed in half of the Co–Co pairs at 2.97 Å and all at 8.79 Å)", "energy_meV_per_magnetic_atom": -20}, {"order": "spins opposed in half of the Co–Co pairs at 2.97 Å and half at 8.79 Å", "energy_meV_per_magnetic_atom": -15.1}, {"order": "spins opposed in half of the Co–Co pairs at 2.97 Å and none at 8.79 Å", "energy_meV_per_magnetic_atom": -10.8}, {"order": "spins opposed in none of the Co–Co pairs at 2.97 Å and all at 8.79 Å", "energy_meV_per_magnetic_atom": -6.6}, {"order": "parallel spins", "energy_meV_per_magnetic_atom": 0}, {"order": "spins opposed in all of the Co–Co pairs at 2.97 Å and all at 8.79 Å (0.3 μB on Co)", "energy_meV_per_magnetic_atom": 25}]}, "ground_state": {"method": "r²SCAN", "program": "dft", "energy_above_hull_meV_per_atom": 54}, "notes_on_the_results": {"notes": ["By their coarse meshes of k-points, the list's energies can be several meV off.", "Spins are opposed in half of the Co–Co pairs at 2.97 Å and in all at 4.20 Å. The spins form alternating (101) layers, 2.8 Å apart.", "This is the lowest state found from ten collinear starts. The list's distances and energies, per Co, are from rougher runs with fewer k-points, on the structure relaxed from parallel spins. With the two compared states relaxed and with the full k-points, this state lies 26 meV per Co below parallel spins. The list leaves out further states, from −1.1 up.", "In its magnetic order, a distortion strains the crystal by up to 0.6%, which is averaged out in the structure that is given."]}}